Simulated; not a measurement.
{"material": "amorphous SiO₂/largely crystalline HfO₂ with an oxide layer of 75% Y and 25% Mo", "family": "dipole layers between amorphous silica and largely crystalline hafnia", "design": {"dopant": "Y", "codopant": "Mo", "share": 25}, "added_cations_1e14_per_cm2": {"Mo": 1.81, "Y": 5.44}, "method": "Learned potentials made this structure. NEP89 quenched the two films, and PET-MAD relaxed them, and then, with every mass set to 25 u, melted the middle of the stack at 5000 K, held it at 3200 K for 4.5 ps, cooled it to 1400 K in 9 ps and then to 100 K, and relaxed it. r²SCAN at 500 eV (PAW, Γ point, dipole correction) then relaxed it for up to 12 steps, towards 0.12 eV/Å. Atoms tagged 0 stayed where the potentials put them, and those tagged 2 moved as one body. The undoped stacks' and crystalline oxides' values were calculated beforehand in the DFT code, with the same PAW files. A threshold shift is the vacuum step of a blank, which is the same stack with a layer of HfO₂, less this stack's.", "check_against_measurements": "This method missed its check: for six elements, differences between mean shifts were 0.32 V off, where 0.25 was allowed and predicting no change gives 0.44. That supports a large change's direction, and not its size. The other quantities are unchecked. No measured shift was compared for Mo. Measured with Y alone, in other stacks: −0.14 V for 0.1 nm of its oxide, and −0.22 V for 0.7 nm (Zheng et al., IEEE Transactions on Electron Devices, 2022).", "limits": "There is no silicon channel, gate metal or fixed charge, and the layer was put at the interface by hand. The potentials have no explicit long-range electrostatics. PET-MAD's energies favour large dipoles more than r²SCAN's do, so it probably exaggerates differences between layers. The slab's free faces can set its gap. The melt's height is fixed by an assumed volume for each oxide, which the added thickness mostly repeats.", "note": "This is one small glass. Its step scatters from glass to glass by 0.6 to 1.2 V, depending on the layer, so only the mean of many is a prediction. A state's shares are as the DFT code divides it among the atoms, and another division would give other shares.", "zero_of_the_shifts": "The blank only adds HfO₂ to HfO₂, which should shift nothing, yet its vacuum step lies 0.26 ± 0.05 V from that of the stack with no layer, for an unknown cause. So the zero of these shifts is unsure by about that much, and those from the blank were mostly more negative than the measured ones.", "threshold_shift_of_all_cells_V": {"mean": -0.419, "standard_error": 0.08, "cells": 128, "mean_from_the_stack_with_no_layer": -0.154}, "r2SCAN": {"vacuum_step_hafnia_less_silica_eV": -1.536, "slab_gap_eV": 1.784, "highest_filled_state_shares": {"O": 0.95, "Si": 0.01, "Hf": 0.01, "Y": 0.02, "Mo": 0.0}, "lowest_empty_state_shares": {"O": 0.38, "Si": 0.0, "Hf": 0.04, "Y": 0.0, "Mo": 0.58}, "threshold_shift_V": 0.147, "largest_force_left_eV_per_angstrom": 0.103, "dopants": {"Mo": {"effective_coordination_number": 4.7, "oxygen_bond_angstrom": 1.851, "share_of_its_oxygens_on_Si": 0.18, "share_of_its_oxygens_on_Hf": 0.45}, "Y": {"effective_coordination_number": 5.18, "oxygen_bond_angstrom": 2.274, "share_of_its_oxygens_on_Si": 0.27, "share_of_its_oxygens_on_Hf": 0.55}}, "Si_O_Si_bridges": 43, "oxygens_on_one_Si": 10, "O_O_bonds": 0}, "structure_from_the_learned_potentials": {"cell_angstrom": [10.5, 10.5, 29.0], "elements": "O O O Si O O Si Si O O O O O O Si O O Si Si O O O Si O O Si Si Si Si O O O Si Si O O O O O O O O O Si O Si O O O O O O Si Si Si O Si O Si O Si O O Si O Si Si O O O O O O O Hf O O O Hf O O O Hf O O O O Hf Hf Hf O Hf Hf Hf O Hf Hf O Hf O Hf Hf O O O Hf Hf O O O O O Hf O O O Hf O O O Hf Hf O Hf O Hf Hf O O O O O O O O O Hf O O O O O O O O O O O O Y O O Y Mo O Y O Y Mo O O Y O O O Y O", "tags": "00101011101100111000011000001111010101111000110011001100011111110000110021212221121112122211212111211121221221111212221222212111111222112222121211111111111111111111111", "positions_angstrom": [[1.993, 1.491, 8.614], [4.124, 2.274, 7.217], [1.774, 9.354, 15.199], [9.264, 4.665, 5.693], [8.718, 8.832, 9.658], [5.684, 2.677, 5.186], [4.703, 9.751, 9.382], [2.301, 3.556, 10.998], [8.282, 0.957, 10.005], [8.797, 4.752, 7.248], [6.407, 7.996, 11.91], [0.782, 5.569, 8.939], [2.145, 7.383, 7.678], [10.11, 0.345, 8.37], [6.556, 4.242, 10.792], [9.08, 8.261, 12.065], [3.205, 3.54, 9.59], [0.971, 0.713, 7.607], [4.201, 2.12, 5.612], [4.209, 0.537, 5.25], [8.827, 8.846, 5.703], [2.316, 2.03, 11.507], [8.71, 10.296, 8.95], [0.707, 1.694, 6.324], [6.186, 9.282, 5.682], [2.077, 8.446, 6.445], [9.853, 7.606, 6.013], [4.667, 9.713, 6.07], [3.169, 0.65, 11.798], [3.839, 7.122, 12.054], [8.602, 5.135, 14.323], [6.682, 4.358, 9.16], [0.854, 7.152, 8.642], [8.308, 3.915, 13.258], [7.365, 2.613, 7.317], [6.394, 2.547, 11.044], [4.688, 10.034, 7.659], [3.516, 10.382, 10.334], [7.466, 0.338, 15.464], [0.613, 7.999, 10.01], [1.93, 1.28, 14.601], [10.065, 7.369, 7.639], [2.804, 2.816, 5.039], [7.881, 3.848, 8.234], [5.968, 0.069, 9.976], [6.92, 0.971, 10.905], [1.689, 9.894, 7.05], [1.978, 3.761, 7.316], [0.732, 4.012, 10.87], [5.598, 5.59, 10.977], [3.549, 8.567, 5.769], [7.71, 10.076, 7.706], [1.34, 10.36, 13.984], [10.208, 4.834, 9.92], [2.926, 2.761, 8.184], [8.186, 3.61, 5.02], [1.425, 3.113, 5.93], [4.889, 8.142, 9.794], [7.614, 8.835, 12.604], [7.394, 0.026, 12.278], [5.19, 7.194, 11.146], [7.73, 4.526, 11.871], [4.401, 1.074, 12.754], [9.569, 7.799, 10.585], [9.304, 6.249, 5.276], [7.235, 2.443, 5.694], [7.643, 9.903, 6.096], [7.726, 0.898, 5.404], [9.121, 3.741, 9.37], [2.967, 4.598, 12.074], [0.268, 4.088, 5.36], [0.856, 7.983, 5.461], [8.268, 4.842, 23.927], [6.835, 8.04, 19.705], [1.724, 3.089, 23.551], [1.621, 8.363, 20.031], [8.266, 1.342, 23.923], [0.252, 10.09, 22.166], [9.639, 8.339, 22.453], [4.176, 3.077, 18.223], [1.463, 1.568, 19.884], [0.25, 3.091, 22.164], [7.632, 9.017, 16.133], [1.123, 5.118, 13.883], [9.432, 8.201, 16.732], [2.975, 10.097, 21.968], [3.97, 4.927, 20.398], [1.725, 10.09, 23.554], [1.725, 6.588, 23.547], [6.975, 6.589, 23.555], [5.812, 4.167, 15.809], [3.095, 3.211, 19.862], [4.391, 8.342, 22.45], [2.829, 9.998, 19.892], [3.019, 8.342, 23.92], [7.932, 10.096, 19.799], [7.816, 6.224, 19.901], [6.713, 10.047, 18.113], [6.972, 3.089, 23.552], [4.127, 8.388, 20.303], [7.9, 2.973, 19.835], [10.413, 5.018, 18.331], [0.576, 1.341, 23.98], [4.764, 1.159, 16.33], [3.019, 4.839, 23.918], [9.638, 1.34, 22.452], [8.712, 1.28, 14.254], [5.828, 8.344, 23.98], [5.501, 3.089, 22.162], [6.778, 1.276, 20.059], [4.07, 1.304, 20.212], [0.027, 4.93, 16.351], [5.462, 1.424, 18.224], [2.977, 6.591, 21.964], [3.111, 3.521, 15.395], [5.503, 6.592, 22.165], [4.386, 1.339, 22.452], [0.578, 4.843, 23.977], [9.369, 8.451, 20.087], [8.226, 10.09, 21.969], [6.974, 10.09, 23.552], [9.637, 4.84, 22.453], [8.269, 8.34, 23.925], [5.3, 8.354, 18.419], [0.578, 8.337, 23.978], [2.678, 6.555, 19.767], [0.08, 8.551, 18.481], [0.935, 6.754, 18.325], [1.383, 10.137, 18.275], [9.344, 1.275, 20.325], [6.781, 4.628, 20.094], [8.225, 6.59, 21.969], [0.253, 6.589, 22.158], [5.827, 4.84, 23.977], [4.038, 9.997, 18.238], [8.462, 5.653, 18.053], [4.39, 4.84, 22.448], [5.825, 1.339, 23.978], [2.972, 3.086, 21.965], [3.018, 1.342, 23.928], [9.464, 4.959, 20.317], [8.223, 3.094, 21.968], [6.112, 7.865, 16.693], [5.505, 10.091, 22.159], [9.663, 2.998, 18.534], [9.587, 2.922, 13.139], [1.721, 4.581, 19.271], [9.368, 2.382, 15.721], [2.098, 10.155, 12.554], [4.093, 4.925, 16.622], [9.415, 10.49, 18.271], [7.746, 8.494, 14.182], [10.227, 6.567, 14.776], [0.15, 1.384, 18.643], [1.102, 1.967, 17.243], [4.861, 2.406, 14.533], [9.372, 6.169, 10.498], [7.885, 3.964, 16.315], [2.586, 6.184, 13.192], [10.222, 0.026, 13.883], [3.466, 6.248, 14.692], [0.91, 3.219, 14.972], [3.93, 6.75, 18.226], [7.21, 2.859, 13.951], [1.348, 7.43, 13.232], [2.683, 0.329, 16.468], [7.02, 2.689, 17.982]]}, "structure_after_r2SCAN": {"cell_angstrom": [10.5, 10.5, 29.0], "elements": "O O O Si O O Si Si O O O O O O Si O O Si Si O O O Si O O Si Si Si Si O O O Si Si O O O O O O O O O Si O Si O O O O O O Si Si Si O Si O Si O Si O O Si O Si Si O O O O O O O Hf O O O Hf O O O Hf O O O O Hf Hf Hf O Hf Hf Hf O Hf Hf O Hf O Hf Hf O O O Hf Hf O O O O O Hf O O O Hf O O O Hf Hf O Hf O Hf Hf O O O O O O O O O Hf O O O O O O O O O O O O Y O O Y Mo O Y O Y Mo O O Y O O O Y O", "tags": "00101011101100111000011000001111010101111000110011001100011111110000110021212221121112122211212111211121221221111212221222212111111222112222121211111111111111111111111", "positions_angstrom": [[1.993, 1.491, 8.614], [4.124, 2.274, 7.217], [1.552, 9.382, 14.929], [9.264, 4.665, 5.693], [8.723, 8.859, 9.668], [5.684, 2.677, 5.186], [4.625, 9.68, 9.297], [2.286, 3.527, 10.937], [8.187, 0.976, 9.959], [8.797, 4.752, 7.248], [6.29, 7.907, 11.7], [0.785, 5.562, 8.914], [2.145, 7.383, 7.678], [10.11, 0.345, 8.37], [6.334, 4.199, 10.61], [8.96, 8.135, 12.02], [3.239, 3.545, 9.574], [0.971, 0.713, 7.607], [4.201, 2.12, 5.612], [4.209, 0.537, 5.25], [8.827, 8.846, 5.703], [2.283, 1.995, 11.401], [8.702, 10.314, 8.941], [0.707, 1.694, 6.324], [6.186, 9.282, 5.682], [2.077, 8.446, 6.445], [9.853, 7.606, 6.013], [4.667, 9.713, 6.07], [3.044, 0.554, 11.624], [3.689, 7.119, 11.9], [8.405, 5.087, 14.002], [6.607, 4.385, 9.022], [0.854, 7.152, 8.642], [8.138, 3.863, 12.957], [7.365, 2.613, 7.317], [6.184, 2.5, 10.866], [4.688, 10.034, 7.659], [3.41, 10.306, 10.181], [7.298, 0.277, 15.146], [0.601, 7.983, 10.014], [1.556, 1.284, 14.229], [10.065, 7.369, 7.639], [2.804, 2.816, 5.039], [7.881, 3.848, 8.234], [5.894, -0.048, 9.923], [6.787, 0.931, 10.796], [1.689, 9.894, 7.05], [1.978, 3.761, 7.316], [0.722, 3.962, 10.784], [5.355, 5.514, 10.81], [3.549, 8.567, 5.769], [7.71, 10.076, 7.706], [1.074, 10.307, 13.674], [10.199, 4.812, 9.868], [2.926, 2.761, 8.184], [8.186, 3.61, 5.02], [1.425, 3.113, 5.93], [4.759, 8.059, 9.633], [7.461, 8.75, 12.435], [7.274, -0.052, 12.154], [5.034, 7.128, 10.979], [7.544, 4.515, 11.614], [4.298, 0.899, 12.572], [9.548, 7.77, 10.546], [9.304, 6.249, 5.276], [7.235, 2.443, 5.694], [7.643, 9.903, 6.096], [7.726, 0.898, 5.404], [9.089, 3.72, 9.365], [2.912, 4.555, 12.038], [0.268, 4.088, 5.36], [0.856, 7.983, 5.461], [7.961, 4.823, 23.479], [6.543, 8.021, 19.297], [1.416, 3.07, 23.103], [1.348, 8.371, 19.608], [7.958, 1.324, 23.475], [-0.055, 10.071, 21.718], [9.331, 8.32, 22.004], [3.897, 3.02, 17.802], [1.156, 1.557, 19.5], [-0.057, 3.072, 21.716], [7.418, 8.986, 15.884], [0.859, 5.174, 13.506], [9.231, 8.139, 16.365], [2.668, 10.078, 21.52], [3.674, 4.9, 19.946], [1.417, 10.071, 23.105], [1.417, 6.57, 23.099], [6.668, 6.57, 23.107], [5.578, 4.185, 15.411], [2.795, 3.186, 19.424], [4.083, 8.323, 22.001], [2.562, 9.998, 19.449], [2.711, 8.323, 23.471], [7.666, 10.087, 19.377], [7.529, 6.209, 19.447], [6.46, 10.016, 17.705], [6.664, 3.07, 23.104], [3.838, 8.372, 19.866], [7.624, 2.971, 19.394], [10.147, 5.02, 17.898], [0.268, 1.322, 23.531], [4.57, 1.165, 15.92], [2.712, 4.82, 23.47], [9.331, 1.321, 22.004], [8.524, 1.212, 13.945], [5.52, 8.325, 23.532], [5.193, 3.07, 21.713], [6.5, 1.263, 19.635], [3.778, 1.28, 19.79], [-0.204, 4.96, 15.95], [5.205, 1.399, 17.816], [2.67, 6.572, 21.515], [2.878, 3.454, 15.048], [5.196, 6.573, 21.717], [4.078, 1.32, 22.004], [0.27, 4.824, 23.529], [9.086, 8.437, 19.652], [7.919, 10.071, 21.52], [6.666, 10.071, 23.104], [9.329, 4.821, 22.004], [7.962, 8.321, 23.477], [5.008, 8.331, 18.006], [0.27, 8.318, 23.53], [2.39, 6.533, 19.327], [-0.147, 8.563, 18.086], [0.673, 6.74, 17.959], [1.129, 10.175, 17.858], [9.053, 1.267, 19.882], [6.489, 4.624, 19.65], [7.918, 6.571, 21.521], [-0.054, 6.57, 21.71], [5.519, 4.821, 23.528], [3.793, 10.004, 17.808], [8.17, 5.608, 17.608], [4.082, 4.821, 21.999], [5.517, 1.32, 23.53], [2.664, 3.067, 21.516], [2.71, 1.323, 23.479], [9.168, 4.94, 19.876], [7.915, 3.075, 21.52], [5.898, 7.792, 16.352], [5.198, 10.072, 21.711], [9.39, 2.991, 18.122], [9.41, 2.873, 12.808], [1.446, 4.544, 18.812], [9.169, 2.352, 15.385], [1.9, 10.089, 12.287], [3.852, 4.884, 16.269], [9.168, 10.473, 17.842], [7.538, 8.346, 13.993], [9.919, 6.658, 14.37], [-0.112, 1.393, 18.221], [0.857, 2.032, 16.875], [4.684, 2.442, 14.161], [9.368, 6.137, 10.457], [7.646, 3.959, 15.927], [2.374, 6.228, 12.986], [9.958, -0.126, 13.531], [3.152, 6.294, 14.534], [0.657, 3.27, 14.588], [3.645, 6.737, 17.806], [7.036, 2.807, 13.635], [1.15, 7.491, 12.964], [2.45, 0.454, 16.072], [6.755, 2.676, 17.561]]}, "run_times": ["melt and quench of 2 cells with the learned potential PET-MAD, 64 runs (167 atoms): 3,238 to 5,527 s each on 4 vCPUs (AMD EPYC, Intel Xeon).", "r²SCAN relaxation, 128 runs (167 atoms): 131 to 953 s each on 16 vCPUs (AMD EPYC, Intel Xeon).", "HSE06 single point, 4 runs (167 atoms): 482 to 805 s each on 16 vCPUs (AMD EPYC, Intel Xeon)."]}